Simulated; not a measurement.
{"subject": "Diffusion of one Ga adatom on monolayer 1T-PtS₂", "series": ["Adatoms on monolayer 1T-PtS₂, in which the adatom changes", "Ga adatoms on free-standing monolayers, in which the monolayer changes"], "substrate": "The cell has Pt₁₆S₃₂ and one adatom, in 14.09 × 14.09 Å at 60°, and is 18.0 Å high. The sheet is free-standing, with no atom held, and its unstrained r²SCAN+rVV10 lattice constant is 3.523 Å. The clean slab was relaxed in each semilocal method, also from one random shake, which found nothing lower by over 0.02 eV.", "method": {"r²SCAN+rVV10": "Plane-wave PAW in the DFT code, with a cutoff of 570 eV (the middle of a smooth one), 2 × 2 k-points centred on Γ, Gaussian smearing of 0.01 eV extrapolated to zero, and a dipole correction. Spin is collinear, with a free moment. Each site and saddle is converged to 0.03 eV/Å on DFT's own forces, and each saddle's DFT curvature along its path is negative or nearly zero, unless a doubt says otherwise. Forces had an SCF tolerance of 1e-6 eV an atom, which is looser than the default. Each energy had the default, and the program's search for lower electronic states.", "rev-vdW-DF2": "Converged in the same way at its own lattice constant (+0.8%), with a cutoff of 420 eV. Its points began at r²SCAN+rVV10's, and it had no search of its own for other sites or paths.", "PBEsol": "Converged in the same way at its own lattice constant (+0.3%), with a cutoff of 420 eV. Its points began at r²SCAN+rVV10's, and it had no search of its own for other sites or paths.", "HSE06+D3(BJ)": "Single points on r²SCAN+rVV10's structures, at 420 eV, with the search for lower electronic states. D3 has its published weights, under which its coefficients can jump along a path, so the barriers are HSE06's without it. Only each route's highest saddle was repeated.", "search": "The learned potential PET-MAD-S v1.6.0, corrected to this case's 21 r²SCAN+rVV10 points, proposed the structures. From 8 unlike places it found 2 sites and traced 2 paths between sites. Exchange with the surface's atoms isn't covered. Every energy here is DFT's, but which sites a saddle joins, and the stability of each point in other directions, rest on that corrected potential.", "left_out": "The energies have no zero-point or thermal part, and no spin–orbit coupling. The cell is neutral, and the surface has no defects but those named."}, "known_errors": ["Against 87 measured barriers on flat faces, mostly of metals, r²SCAN+rVV10's median error is 26% (0.08 eV), more often too high than too low, which misses our mark of 20%. Between cases that share an adatom or a substrate and differ by over 0.1 eV, it has the right order in 169 of 186 pairs, with a mean error of 47% of the mean difference. The measurements have errors too, and those of different laboratories sometimes differ severalfold. Only 9 of them aren't on metals (Ge(001), Si(001), TiO2(110), graphene), and there the median error is 31% (0.09 eV), or 26% in PBEsol.", "Against 26 measured adsorption energies of metal atoms, nearly all on metals, r²SCAN+rVV10's median error is 26% (0.53 eV; always guessing the measured median gives 15%), and it binds too strongly in 21. That misses our mark of 10%.", "A harder search from other starts, begun on another potential, was made for 10 random cases of this sort. It changed 1 of 8 barriers by over 0.03 eV (+0.03 eV), and 1 more had a value in only one of the searches. Rearranged structures are only met by chance, and it met one over 0.1 eV below the usual search's lowest in none of those cases. In one its lowest site was 0.4 eV (15%) higher.", "In 5 random cases on sheets, a wider cell changed barriers by a mean of 0.01 eV (2% of their mean size) and at most 0.02 eV, and adsorption energies by a mean of 0.03 eV (1% of their mean size) and at most 0.08 eV. In 1 case the larger cell gave no barrier."], "meanings": "An adsorption energy is from the clean slab and the free atom, and is negative where the atom binds. A barrier for hopping is the highest saddle on the lowest route that was found from the adatom's lowest site to a copy of it, less that site's energy. A structure counts as rearranged, and not as a site, if an atom of the slab has left its place, or if the adatom lies over 2 Å below where it would touch the slab from above (by covalent radii).", "doubts": ["Some of these results are doubtful; see the notes after them."], "energies_eV": {"barrier for hopping, in the easiest direction": {"r²SCAN+rVV10": 0.124, "rev-vdW-DF2": 0.127, "PBEsol": 0.184}, "adsorption energy": {"r²SCAN+rVV10": -1.87, "rev-vdW-DF2": -1.909, "PBEsol": -2.031, "HSE06+D3(BJ)": -1.778}}, "not_found": ["HSE06 has no barrier for hopping in the easiest direction, as it puts the saddle's structure 0.007 eV below the site's."], "agreement_between_methods": ["The barrier for hopping spans 0.060 eV among these 3 methods, or 41% of their mean size.", "The adsorption energy spans 0.253 eV among these 4 methods, or 13% of their mean size.", "They agree on the sign of each energy that more than one of them gives."], "rates_per_second": {"about": "At 25, 100, 250 and 400 °C, for crossing one copy of that saddle from the site that its barrier counts from, by transition-state theory with no tunnelling or recrossing. Every method takes r²SCAN+rVV10's prefactors, which treat the adatom alone, on a held slab, as a quantum harmonic oscillator. The prefactors haven't been checked against measurements, and an error of 0.1 eV in a barrier changes a rate 49-fold at 25 °C and 5.6-fold at 400 °C.", "hopping, in the easiest direction": {"prefactor": "1.9e12, 1.9e12, 1.9e12, 1.9e12 (from vibrations of 1.9, 1.9 and 3.3 THz at the site, and 1.9 and 3.4 THz across the saddle)", "note": "The barrier is under 3 kT from 250 °C in r²SCAN+rVV10 and rev-vdW-DF2. The motion is then no longer by separate hops, and the rate is only a scale.", "r²SCAN+rVV10": "1.5e10, 3.9e10, 1.2e11, 2.2e11", "rev-vdW-DF2": "1.3e10, 3.6e10, 1.1e11, 2.1e11", "PBEsol": "1.4e9, 6.1e9, 3.1e10, 7.8e10", "fastest_over_slowest": "10, 6.5, 3.8, 2.8"}}, "routes_in_r²SCAN+rVV10": {"barrier for hopping, in the easiest direction": "Routes of this height span the whole plane. On the corrected potential one of them has 1 move, of 3.5 Å, and advances by (3.5, 0.0) Å."}, "sites_and_saddles_in_r²SCAN+rVV10": {"lowest site": {"place": "the site above Pt", "nearest_neighbours_A": "3 S at 2.72, 1 Pt at 3.12", "height_over_the_clean_slab's_outermost_atom_A": 1.85, "most_displaced_atom_of_the_slab": "S, by 0.03 Å", "adatom's_Bader_charge_e": 0.64, "adatom's_Hirshfeld_moment_muB": 0.0, "atoms_around_the_adatom_A": "Ga 0.00 0.00 0.00; S 0.00 -2.02 -1.82; S 1.75 1.01 -1.82; S -1.75 1.01 -1.82; Pt 0.00 0.00 -3.12; S -3.53 -2.04 -1.85; S 0.00 4.07 -1.85; S 3.53 -2.04 -1.85"}, "saddle of the hop": {"energy_over_the_lowest_site_eV": 0.124, "place": "0.6 Å from the site above a chalcogen of the lower plane", "nearest_neighbours_A": "1 S at 2.63, 1 S at 2.67, 1 S at 3.34, 1 Pt at 3.56", "height_over_the_clean_slab's_outermost_atom_A": 2.03, "most_displaced_atom_of_the_slab": "S, by 0.09 Å", "adatom's_Bader_charge_e": 0.61, "adatom's_Hirshfeld_moment_muB": 0.07, "cell's_moment_muB": 0.5, "highest_filled_and_lowest_empty_level_at_the_sampled_k_points_from_the_vacuum_eV": {"HSE06+D3(BJ)": [-4.43, -4.2]}, "adatom's_rough_share_of_the_motion_along_the_path": 0.97, "atoms_around_the_adatom_A": "Ga 0.00 0.00 0.00; S -0.57 1.63 -1.99; S 1.16 -1.33 -2.01; S -2.31 -1.33 -2.01; Pt 1.20 0.69 -3.28; S 2.96 1.71 -2.02; Pt -2.33 0.69 -3.27; Pt -0.57 -2.36 -3.28"}}, "clean_surface": {"band_edges_on_a_Γ_centred_3x3_mesh_from_the_vacuum_eV": {"r²SCAN+rVV10": [-6.68, -4.6], "HSE06+D3(BJ)": [-7.04, -4.33]}, "the_same_at_the_k_points_of_the_adatom's_runs,_which_can_miss_the_edges": {"r²SCAN+rVV10": [-6.68, -4.6], "HSE06+D3(BJ)": [-7.08, -4.33]}}, "free_atom": {"moment_muB": {"r²SCAN+rVV10": 1.0, "rev-vdW-DF2": 1.0, "PBEsol": 1.0, "HSE06+D3(BJ)": 1.0}}, "notes_on_the_results": {"doubts": ["In r²SCAN+rVV10 the lowest site and saddle of the hop have partly filled or nearly touching levels, so the energy and moment there may depend on the cell and the k-mesh, and no polaron was sought.", "For the saddle of the hop, the program warned in HSE06+D3(BJ) of changed filling.", "For the lowest site, the program warned in HSE06+D3(BJ) that D3's coefficients switch near this geometry, which affects the adsorption energy.", "In HSE06+D3(BJ) the lowest site has partly filled or nearly touching levels, so the energy and moment there may depend on the cell and the k-mesh, and no polaron was sought."]}, "run_times": ["r²SCAN+rVV10 scan of a sheet's lattice constant in the DFT code (3 atoms): 19 s on 8 vCPUs (AMD EPYC).", "r²SCAN+rVV10 relaxation of a clean slab (48 atoms): 124 s on 16 vCPUs (AMD EPYC).", "search for sites and paths on the learned potential PET-MAD-S v1.6.0 (49 atoms): 52 s on 8 vCPUs (AMD EPYC).", "r²SCAN+rVV10 single points that steer the search in the DFT code, 5 runs (49 atoms): 10 to 14 s each on one H100.", "search for sites and paths on the learned potential PET-MAD-S v1.6.0, corrected to the DFT points so far, 3 runs (49 atoms): 65 to 153 s each on 8 vCPUs (AMD EPYC, Intel Xeon).", "r²SCAN+rVV10 points that settle a minimum, and its search for lower states, in the DFT code (49 atoms): 68 s on one H100.", "r²SCAN+rVV10 points that settle a saddle, and its search for lower states, in the DFT code (49 atoms): 78 s on one H100.", "r²SCAN+rVV10 single point of a clean slab, with the search for lower states, in the DFT code (48 atoms): 245 s on 16 vCPUs (AMD EPYC 9755).", "r²SCAN+rVV10 states of a free atom in the DFT code (1 atoms): 394 s on 8 vCPUs (Intel Xeon).", "r²SCAN+rVV10 single point of a clean slab, for its band edges, in the DFT code (48 atoms): 8 s on one H100.", "r²SCAN+rVV10 single points for the adatom's vibrations in the DFT code, 2 runs (49 atoms): 16 to 27 s each on one H100.", "rev-vdW-DF2 scan of a sheet's lattice constant in the DFT code (3 atoms): 51 s on 8 vCPUs (Intel Xeon).", "rev-vdW-DF2 relaxation of a clean slab, 2 runs (48 atoms): 15 to 245 s each on 16 vCPUs (Intel Xeon).", "rev-vdW-DF2 single point of a clean slab, with the search for lower states, in the DFT code (48 atoms): 75 s on 16 vCPUs (AMD EPYC 9755).", "rev-vdW-DF2 states of a free atom in the DFT code (1 atoms): 117 s on 8 vCPUs (AMD EPYC).", "rev-vdW-DF2 points that settle a minimum, and its search for lower states, in the DFT code (49 atoms): 30 s on one H100.", "rev-vdW-DF2 points that settle a saddle, and its search for lower states, in the DFT code (49 atoms): 76 s on one H100.", "PBEsol scan of a sheet's lattice constant in the DFT code (3 atoms): 34 s on 8 vCPUs (Intel Xeon).", "PBEsol relaxation of a clean slab, 2 runs (48 atoms): 13 to 53 s each on 16 vCPUs (AMD EPYC, Intel Xeon).", "PBEsol single point of a clean slab, with the search for lower states, in the DFT code (48 atoms): 61 s on 16 vCPUs (AMD EPYC 9755).", "PBEsol states of a free atom in the DFT code (1 atoms): 41 s on 8 vCPUs (AMD EPYC).", "PBEsol points that settle a minimum, and its search for lower states, in the DFT code (49 atoms): 19 s on one H100.", "PBEsol points that settle a saddle, and its search for lower states, in the DFT code (49 atoms): 37 s on one H100.", "HSE06+D3(BJ) single point of a clean slab, with the search for lower states, in the DFT code (48 atoms): 33 s on one H100.", "HSE06+D3(BJ) states of a free atom in the DFT code (1 atoms): 130 s on 8 vCPUs (Intel Xeon).", "HSE06+D3(BJ) single point of a clean slab, for its band edges, in the DFT code (48 atoms): 9 s on one H100.", "HSE06+D3(BJ) single points, with the search for lower states, in the DFT code (49 atoms): 82 s on one H100."]}